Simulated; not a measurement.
{"formula": "CuInS2", "space_group": "I-42d", "property": "relaxed structure and ground state", "method": {"name": "r²SCAN", "program": "dft", "in_general": "The crystal is relaxed with density functional theory in a plane-wave PAW code, using r²SCAN, a meta-GGA functional, with spin. DFT starts from a learned potential's guess (PET-MAD or PET-OMat) where that lies near the starting structure, and from the starting structure too where the guess goes far. A few collinear magnetic orders are tried wherever a moment survives, and the relaxation keeps the starting symmetry unless such an order lowers it. All this is at 0 K, for perfectly ordered crystals, without zero-point energy, spin–orbit coupling, a Hubbard U or long-range dispersion forces."}, "values": {"volume_Å3_per_atom": 21.21, "density_g_per_cm3": 4.75, "formation_energy_eV_per_atom": -0.64, "cohesive_energy_eV_per_atom": 3.69, "band_gap_eV": 0.36, "least_direct_gap_eV": 0.36, "magnetic_order": "none"}, "structure": {"cell": {"a": 5.521, "c": 11.132}, "sites": [["Cu", "4a", 0, 0, 0], ["In", "4b", 0, 0, 0.5], ["S", "8d", 0.2217, 0.25, 0.125]], "relaxed_in": "r²SCAN", "starting_structure": "a measured one from the Crystallography Open Database", "before_relaxation": {"space_group": "I-42d", "cell": {"a": 5.523, "c": 11.12}, "sites": [["Cu", "4a", 0, 0, 0], ["In", "4b", 0, 0, 0.5], ["S", "8d", 0.214, 0.25, 0.125]]}}, "measured": ["Measured at an unlisted temperature: a = 5.523 Å and c = 11.120 Å (Brandt et al., Solid State Communications, 1973; COD 9009929). The relaxed volume is the same. In the measured cell, the relaxed fractional coordinates put every atom within 0.05 Å of its measured place."], "notes_on_the_results": {"notes": ["Relaxed CuInS₂: space group I-42d, 8 atoms in the primitive cell, 21.21 Å³ per atom, 4.75 g/cm³", "Neighbours: Cu has 4 S at 2.31 Å [CuS₄ tetrahedron]. In has 4 S at 2.49 Å [InS₄ tetrahedron]. S has 2 Cu at 2.31 Å and 2 In at 2.49 Å. The shortest Cu–In distance is 3.90 Å, Cu–Cu 3.92 Å and In–In 3.92 Å.", "Formation energy: −0.640 eV per atom, from fcc Cu (space group Fm-3m), tetragonal In (space group I4/mmm) and orthorhombic S₈ (space group Fddd).", "Magnetism: no moments survive from a start with parallel spins.", "Band gap (r²SCAN): 0.36 eV, direct, at Γ."]}, "run_times": {"this_calculation": ["r²SCAN single point, 5 runs (8 atoms): from 7 s (75 k-points, spin-polarised, light settings) to 14 s (75 k-points, spin-polarised) on 4 vCPUs, summing to 49 s.", "r²SCAN relaxation (8 atoms, 147 k-points, 4 steps): 66 s on 4 vCPUs (Intel Xeon).", "r²SCAN single point with band energies, 2 runs (8 atoms, 147 k-points): 10 s (bands at 3 k-points) and 15 s (bands at 90 k-points) on 4 vCPUs.", "Together these used 9.3 vCPU-minutes."]}}